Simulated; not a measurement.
{"formula": "Mo3Rh5", "space_group": "Amm2", "property": "orbital make-up of the electronic states", "method": {"name": "r²SCAN, with Löwdin's projections of the states", "program": "our DFT code", "known_error": "In our tests on 61 crystals, our DFT code and VASP agreed within 0.05 eV on a centre and 1 point on a share nine times in ten, but another choice of orbitals often changes a share by 10 to 60% of itself, and typically moves a centre by 0.1 eV, or by 0.3 for an early metal's d and 0.7 for a metal's p."}, "notes": ["Our DFT code projects the states on free atoms' orbitals, made orthogonal by Löwdin's method, and our own script averages over energy, so counts and shares are approximate.", "A shell's centre is the mean energy of the middle 80% of its filled states, over all its element's atoms, and its marks are the means around their 10% and 90% points. Its count includes its share of the bonds, so a formally empty shell has one too.", "Energies are from the Fermi level, and states are counted down to −12 eV, or −17 for Mo 4d. A shell may have gaps between its marks, so its centre is a mean and needn't be a level. Weight in a distant band can pull a mark far out, and the centre too.", "Densities of states are of both spins, and are converged to about 5%, except beside narrow peaks and in dips. Those at the Fermi level are averaged over about 0.1 eV, so beside a steep edge they take in its tail.", "The rest of the states lies in shells that aren't named, such as most elements' outer s, or in no orbital, as between the atoms. Most metals' empty p shells aren't projected on, so their neighbours' counts and shares take in part of that weight."], "structure": {"cell": {"a": 4.371, "b": 5.453, "c": 9.56}, "sites": [["Mo", "2a", 0, 0, 0], ["Mo", "2a", 0, 0, 0.4949], ["Mo", "2b", 0.5, 0, 0.6653], ["Rh", "2b", 0.5, 0, 0.1641], ["Rh", "4d", 0, 0.2483, 0.2447], ["Rh", "4e", 0.5, 0.2477, 0.9132]], "relaxed_in": "r²SCAN", "starting_structure": "a calculated one, made by putting other elements into a structure from the Materials Project or the Crystallography Open Database and relaxing it with the learned potential PET-OMat"}, "values": {"filled_shells": {"Mo 4d": {"electrons_per_atom": 5.1, "centre_eV": -2.84, "lower_mark_eV": -5.5, "upper_mark_eV": -0.6}, "Rh 4d": {"electrons_per_atom": 8.1, "centre_eV": -3.3, "lower_mark_eV": -5.4, "upper_mark_eV": -1.1}}, "states_at_the_fermi_level_per_eV_per_atom": 0.82, "mean_states_per_eV_per_atom_in_ranges_from_the_fermi_level": {"−1.5 to 0 eV": 0.97, "−0.3 to 0 eV": 0.71, "0 to 0.3 eV": 0.78, "0 to 1.5 eV": 0.89}, "shares_at_the_fermi_level_percent": {"Rh 4d": 52, "Mo 4d": 40, "the rest": 8}, "states_at_the_fermi_level_per_eV_per_atom_of_its_element": {"Mo 4d": 0.87, "Rh 4d": 0.68}}, "ground_state": {"method": "r²SCAN", "program": "our DFT code", "energy_above_hull_meV_per_atom": 23, "magnetic_order": "none"}, "notes_on_the_results": {"notes": ["Within 1.5 eV of the Fermi level the density of states, per eV and atom and averaged over about 0.1 eV, is highest (1.30) at −1.10 eV. Within 1.5 eV of the Fermi level it is lowest (0.64) at +0.30 eV."]}, "run_times": {"this_property": ["Our DFT code, r²SCAN single point with density of states (8 atoms, 8×8×8 k-mesh, 2,940-point k-mesh for the density of states): 40 s on 16 vCPUs (AMD EPYC)."]}}